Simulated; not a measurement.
{"formula": "Cs2U3PuO12", "space_group": "R-3m", "property": "magnetic ground state among collinear orders", "method": {"name": "r²SCAN+U (U = 1 eV on uranium and 1 eV on Pu)", "program": "dft", "known_error": "Our tests don't give its error for the magnetic order of a compound of Np or Pu, and it can choose the wrong order, or give one to a crystal that really has none."}, "notes": ["The moments are spins alone, and a site's is that within a sphere whose radius is about 0.4 of its atom's shortest bond.", "The values with spin–orbit coupling rest on a further run, with no atom moved and the spins started along c. All the others leave it out. A small change in an actinide's spin doesn't show that the coupling matters little.", "The moments on plutonium are the spins alone, without the orbital moment, which opposes the spin and is usually as large or larger. The real moments on plutonium, and their order, may be quite different, or they may vanish.", "In our tests on UO₂, CeO₂ and CeF₃, the gap in r²SCAN+U was about 1 to 3 eV too narrow (against the measured gaps in Chen and Kaltsoyannis, J. Phys. Chem. C 126, 11426, 2022; Lukens et al., Chemical Science, 2023; and Itoh et al., Journal of Luminescence, 2009).", "With spin–orbit coupling a gap in r²SCAN+U is usually too narrow, so it needn't be nearer the real one than the gap without."], "caution": "Some of these results are doubtful; see the notes after them.", "structure": {"cell": {"a": 7.975, "c": 19.308}, "sites": [["Cs", "6c", 0, 0, 0.3792], ["U", "9d", 0.5, 0, 0.5], ["Pu", "3a", 0, 0, 0], ["O", "18h", 0.1268, 0.8732, 0.1862], ["O", "18h", 0.1318, 0.8682, 0.9342]], "relaxed_in": "r²SCAN+U (U = 1 eV on uranium and 1 eV on Pu)", "starting_structure": "a calculated one from the Alexandria database"}, "values": {"magnetic_order": "ferromagnetic", "kind_of_order_is_decided_in_this_method": false, "net_moment_μB_per_formula_unit": 4.0, "magnetisation_T": 0.13, "site_moments_μB": {"Pu": 3.54}, "with_spin_orbit": {"sizes_of_spin_moments_μB": {"Pu": 3.35}, "net_spin_moment_μB_per_formula_unit": 3.82}, "without_it_on_the_same_k_points": {"sizes_of_spin_moments_μB": {"Pu": 3.54}, "net_spin_moment_μB_per_formula_unit": 4.0}, "list_of_orders": [{"order": "parallel spins", "energy_meV_per_magnetic_atom": 0}, {"order": "spins opposed in 1/3 of the Pu–Pu pairs at 7.91 Å", "energy_meV_per_magnetic_atom": 0.3}, {"order": "spins opposed in 2/3 of the Pu–Pu pairs at 7.91 Å", "energy_meV_per_magnetic_atom": 0.5}, {"order": "spins opposed in all of the Pu–Pu pairs at 7.91 Å", "energy_meV_per_magnetic_atom": 0.7}]}, "ground_state": {"method": "r²SCAN+U", "program": "dft", "energy_above_hull_meV_per_atom": 32}, "notes_on_the_results": {"notes": ["By their coarse meshes of k-points, the list's energies can be several meV off.", "The magnetic order is undecided, since the lowest states are too close to rank with confidence. One of them has opposed spins and no net moment, and the values are for another. The spins lie 7.9 Å or more apart and hardly couple, so they would be paramagnetic at all but the lowest temperatures.", "This is the lowest state found from four collinear starts. The list's distances and energies, per Pu, are from rougher runs with fewer k-points, on the structure relaxed from parallel spins. With the full k-points, and relaxed only where that promised a gain, the best other state lies 0.2 meV per Pu higher. In the rougher runs, an opposed order at +0.7 meV per Pu has a gap in r²SCAN+U that is 0.09 eV wider than parallel spins'.", "The electrons with a U may settle in several states, and this is the lowest that a search found in this cell."]}}